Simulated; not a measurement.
{"formula": "BaMnFeF7", "space_group": "Cc", "property": "altermagnetism and spin splitting", "method": {"name": "r²SCAN+U (U = 1.7 eV on Mn and 2.5 eV on Fe)", "program": "dft", "known_error": "Its classing of a given order agreed with a second analysis for all 137 antiferromagnets in our tests, so it is as sure as the calculated order and structure."}, "notes": ["In the calculated order, spins are opposed in all of the Mn–Mn pairs at 3.25 Å and in all of the Fe–Mn pairs at 3.31 Å. The real crystal's pattern can be another.", "The remaining notes are on the crystal's structure and ground state.", "In our tests on five chlorides and bromides, the gap in r²SCAN with a U was up to 1.5 eV too narrow. We have tested no fluoride, whose gap may be several eV too narrow.", "r²SCAN+U can choose the wrong magnetic order, or give one to a crystal that really has none."], "caution": "The crystal's structure or ground state is in some doubt; see the notes after the results.", "structure": {"cell": {"a": 11.022, "b": 10.254, "c": 5.505, "beta": 119.86}, "sites": [["Ba", "4a", 0, 0.1819, 0], ["Mn", "4a", 0.1917, 0.4156, 0.6658], ["Fe", "4a", 0.3051, 0.1136, 0.8527], ["F", "4a", -0.0081, 0.3119, 0.5332], ["F", "4a", 0.0955, 0.4238, 0.2209], ["F", "4a", 0.1208, 0.0496, 0.7154], ["F", "4a", 0.249, 0.2673, 0.988], ["F", "4a", 0.2576, 0.2183, 0.5279], ["F", "4a", 0.3492, 0.4913, 0.6033], ["F", "4a", 0.3559, 0.0389, 0.2194]], "relaxed_in": "r²SCAN+U (U = 1.7 eV on Mn and 2.5 eV on Fe)", "starting_structure": "a calculated one from the Open Quantum Materials Database"}, "values": {"is_altermagnet": false, "largest_spin_moment_within_a_sphere_μB": 4.2, "best_other_order_less_best_altermagnet_meV_per_magnetic_atom": -2.0}, "ground_state": {"method": "r²SCAN+U", "program": "dft", "energy_above_hull_meV_per_atom": 14, "magnetic_order": "antiferromagnetic"}, "notes_on_the_results": {"notes": ["It isn't an altermagnet, since a translation takes one spin's atoms to the other's, which makes the two spins' bands the same at every k-point. Of the orders that were searched, the best altermagnet lies 2 meV per Mn or Fe atom higher. That compares the best order of each sort on the structure and k-points of the search's rougher runs, and so leaves out what each gains by relaxing.", "The remaining notes are on the crystal's structure and ground state.", "The crystal's relaxation moved far from the starting structure.", "The crystal lies 14 meV per atom above another structure of this formula, a measured one (COD 1000498) in space group P2_1/c."]}}